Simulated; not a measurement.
{"formula": "Ba6RhI3Br2", "space_group": "C2/m", "property": "relaxed structure and formation energy", "method": {"name": "r²SCAN+rVV10", "program": "dft"}, "notes": ["A learned potential took the relaxation's first steps, and DFT finished it. No distortion of lower symmetry was looked for, except any that an order of spins or orbitals brings, so the crystal may be unstable against one.", "The values with spin–orbit coupling rest on a further run, with no atom moved and the spins started along c. All the others leave it out.", "The hull is built from a list of measured and predicted phases of these elements, in the same method. Most of those were relaxed by a learned potential and then loosely by DFT, which in a few left the potential's cell as it was.", "In our tests the cohesive energies of 22 transition metals missed by 0.4 eV per atom on average, and a compound carries its elements' errors in proportion.", "The states at the Fermi level are averaged over about 0.1 eV.", "A label such as Ba1 counts that element's sites, in the structure's order.", "The formation energy is relative to bcc Ba, fcc Rh, solid I₂ and solid Br₂.", "Our list of phases has no other structure of this formula, so none was compared.", "Without a U, r²SCAN+rVV10 can turn an insulating oxide or halide with moments into a metal.", "r²SCAN+rVV10 can give a metal moments that are too large, or that the real one lacks, and can choose the wrong order."], "structure": {"cell": {"a": 8.364, "b": 14.271, "c": 8.501, "beta": 108.39}, "sites": [["Ba", "4i", 0.2269, 0, 0.7732], ["Ba", "8j", 0.22, 0.1506, 0.2102], ["Rh", "2a", 0, 0, 0], ["I", "2d", 0, 0.5, 0.5], ["I", "4h", 0, 0.1842, 0.5], ["Br", "4g", 0, 0.3358, 0]], "relaxed_in": "r²SCAN+rVV10", "before_relaxation": {"source": "a calculated one from the Alexandria database", "space_group": "C2/m", "cell": {"a": 8.546, "b": 14.553, "c": 8.724, "beta": 108.13}, "sites": [["Ba", "4i", 0.223, 0, 0.7782], ["Ba", "8j", 0.2183, 0.1504, 0.209], ["Rh", "2a", 0, 0, 0], ["I", "2d", 0, 0.5, 0.5], ["I", "4h", 0, 0.1808, 0.5], ["Br", "4g", 0, 0.3377, 0]]}}, "values": {"formation_energy_eV_per_atom": -1.497, "energy_above_hull_meV_per_atom": 26, "cohesive_energy_eV_per_atom": 3.71, "band_gap_eV": 0.0, "states_at_fermi_level_per_eV_per_atom": 0.25, "unenhanced_sommerfeld_coefficient_mJ_per_K2_per_mol_of_atoms": 0.59, "density_g_per_cm3": 5.06, "volume_Å3_per_atom": 40.12, "magnetic_order": "antiferromagnetic", "kind_of_order_is_decided_in_this_method": true, "net_moment_μB_per_formula_unit": 0.0, "formation_energy_with_spin_orbit_eV_per_atom": -1.489, "band_gap_with_spin_orbit_eV": 0.0, "states_at_fermi_level_with_spin_orbit_per_eV_per_atom": 0.25, "dimensions_of_bonding": 3, "is_polar": false, "nearest_neighbours_Å": {"Ba–Rh": 3.02, "Ba–Br": 3.37, "Ba–I": 3.54}, "neighbours": {"Ba1": "1 Rh at 3.10 Å, 2 Br at 3.41 Å and 3 I (2 at 3.62 and 1 at 3.74 Å)", "Ba2": "1 Rh at 3.02 Å, 2 Br at 3.37 and 3.39 Å and 3 I (2 at 3.54 and 1 at 3.67 Å)", "Rh": "6 Ba (4 at 3.02 and 2 at 3.10 Å) [octahedron]", "I1": "6 Ba (4 at 3.54 and 2 at 3.74 Å)", "I2": "6 Ba (2 at 3.54, 2 at 3.62 and 2 at 3.67 Å)", "Br": "6 Ba (2 at 3.37, 2 at 3.39 and 2 at 3.41 Å)"}, "lowest_mixture_of_other_formulas": [{"formula": "BaIBr", "space_group": "Pnma", "share_of_atoms": 0.5, "formation_energy_eV_per_atom": -2.372, "structure_is_from": "the Materials Project"}, {"formula": "Ba3RhI2", "space_group": "C2/m", "share_of_atoms": 0.25, "formation_energy_eV_per_atom": -1.193, "structure_is_from": "Alexandria"}, {"formula": "Ba6Rh", "space_group": "Pnma", "share_of_atoms": 0.146, "formation_energy_eV_per_atom": -0.14, "structure_is_from": "Alexandria"}, {"formula": "Ba4Rh", "space_group": "P3_121", "share_of_atoms": 0.104, "formation_energy_eV_per_atom": -0.175, "structure_is_by_analogy": true}], "energy_above_that_mixture_meV_per_atom": 26}, "notes_on_the_results": {"notes": ["Through its 3 I and 2 Br, each Ba shares edges with 8 Ba, and corners with 9 Ba (Ba–Br/I–Ba 75 to 180°). That count leaves out Rh."], "on_the_method": {"known_error": "On compounds with a large volume per atom in our tests, it missed measured formation enthalpies by 0.06 eV per atom and volumes by 1.7% on average. Its competing phases and elements may have used any of our builds. Put on one zero, their energies agreed within 0.13 meV per atom in nine of ten, but about one magnetic run in fifty ended in another state."}}, "run_times": {"relaxation_and_ground_state": ["The learned potential PET-MAD, first guess at the structure, which DFT may not use (12 atoms): 16 s on 4 vCPUs (AMD EPYC).", "r²SCAN+rVV10 single point (12 atoms, 3×3×3 k-mesh, spin-polarised): 43 s on 4 vCPUs (Intel Xeon).", "r²SCAN+rVV10 single point, 12 runs (light settings): from 10 s (12 atoms, 108 k-points, spin-polarised) to 68 s (24 atoms, 64 k-points, spin-polarised) on 16 vCPUs, summing to 6.1 min.", "r²SCAN+rVV10 relaxation, 3 runs (spin-polarised): from 31 s (12 atoms, 84 k-points, 6 steps) to 2.2 min (24 atoms, 108 k-points, 4 steps) on 16 vCPUs, summing to 3.5 min.", "r²SCAN+rVV10 single point with band energies (24 atoms, 108 k-points, bands at 86 k-points, spin-polarised): 3.2 min on 16 vCPUs (Intel Xeon).", "r²SCAN+rVV10 single point with density of states (24 atoms, 18 k-points, 144-point k-mesh for the density of states, spin-polarised): 81 s on 16 vCPUs (Intel Xeon).", "r²SCAN+rVV10+SOC single point with density of states (24 atoms, 18 k-points, 144-point k-mesh for the density of states): 5.6 min on 16 vCPUs (Intel Xeon).", "Together these used 5.3 vCPU-hours."]}}